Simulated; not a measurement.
{"formula": "NbPd14Ag", "space_group": "P4/mmm", "property": "Bader charges", "method": {"name": "r²SCAN, with Bader's analysis of the density", "program": "our DFT code", "known_error": "In our tests on over 100 crystals, our DFT code's and VASP's mean charges of an element differed by 0.01 e in the median, and by about 0.3 e at most, in perchlorates, where our DFT code's match a calculation with all the electrons."}, "notes": ["Sites are numbered by element in the order of the structure's list, and are given only where an element's atoms differ by 0.05 e or more.", "A Bader charge is not an oxidation state: in a salt it's usually smaller, and in an alloy it also counts how the atoms share the space.", "Our own script averages the atoms' charges, and gives any maximum of the density on a bond between two like atoms of a non-metal or metalloid to those atoms.", "Electrons between the atoms, as in an electride, count as an atom's unless the density has a maximum there."], "values": {"mean_charges_e": {"Nb": 1.59, "Pd": -0.12, "Ag": 0.16}, "charges_of_unlike_sites_e": {"Pd1": 0.01, "Pd2": -0.08, "Pd3": -0.05, "Pd4": -0.21, "Pd5": -0.14}, "mean_basin_volumes_Å3": {"Nb": 12.4, "Pd": 15.4, "Ag": 14.6}}, "structure": {"cell": {"a": 5.607, "c": 7.713}, "sites": [["Nb", "1a", 0, 0, 0], ["Pd", "1b", 0, 0, 0.5], ["Pd", "1d", 0.5, 0.5, 0.5], ["Pd", "2e", 0, 0.5, 0.5], ["Pd", "2f", 0, 0.5, 0], ["Pd", "8r", 0.2454, 0.2454, 0.2467], ["Ag", "1c", 0.5, 0.5, 0]], "relaxed_in": "r²SCAN", "starting_structure": "a calculated one from the Alexandria database"}, "ground_state": {"method": "r²SCAN", "program": "our DFT code", "energy_above_hull_meV_per_atom": 27, "magnetic_order": "none"}, "run_times": {"this_property": ["Our DFT code, r²SCAN single point with Bader charges (16 atoms, 864 k-points): 28 s on 16 vCPUs (Intel Xeon)."]}}